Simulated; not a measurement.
{"step": "SiHOC(CH3)(CHC(CH3)(O))* → acac* + SiH*", "abbreviations": {"acac": "acetylacetonate, C5H7O2"}, "face": "Rh(111)", "about": "Part of a network of reactions for the thermal atomic layer deposition of Rh on itself. The slab was cut from the crystal at rev-vdW-DF2's lattice (a = 3.811 Å), and is 6.6 Å thick, with its lowest 50% of atoms held. In rev-vdW-DF2's tests of this slab with Cl, CO and an adatom, a finer k-mesh than the energies' moved an energy of adsorption by up to 0.01 eV (0.6%), a wider cell (where the site was the same) by 0.04 eV (2.1%), and more held layers by 0.06 eV (3.0%), where the percentages are of those energies' mean size. The clean slab has no moment in rev-vdW-DF2, but r²SCAN+rVV10 has a magnetic state that is 3 meV an atom lower, which isn't used.", "method": "Plane-wave PAW DFT in our DFT code. rev-vdW-DF2 made the structures and vibrations, from starts that learned potentials proposed, and r²SCAN+rVV10, optB88-vdW and RPBE are single points on those structures. optB88-vdW is close kin to rev-vdW-DF2, so their agreement shows little, and RPBE has no dispersion, so it binds large fragments too weakly. A star marks what is adsorbed. Each fragment is alone in its cell on a clean face, where a film that grows is crowded and rough. Energies are electronic, with no zero-point energy unless they say so. The slab is Rh64, with its lowest 32 atoms held, in a cell of 1.01 nm² by 25 Å, with a dipole correction. Its k-mesh is 2×2 shifted for structures and 3×3 shifted for energies, which are extrapolated from a Gaussian smearing of 0.2 eV. Each energy had a search for lower electronic states. rev-vdW-DF2's also tested for a magnet, and the other methods have spin only where it found one. Wavenumbers are with the slab held still, so by the reduced mass the stretch of a bond to one of its atoms is too low, by up to about half where that atom is much the lighter. Reactants and products are each at their lowest found, and apart, from runs that aren't among those timed here. Atoms count as bonded within 1.22 times the sum of their covalent radii plus 0.1 Å, and hollows of different stacking aren't told apart.", "search": "The learned potential PET-MAD began 18 scans and 40 guesses with the bonds half made, and refined the lowest, which it also tried at 24 other places. Another learned potential climbed from 32 copies of the lowest tops. DFT tried 4 of the lowest paths, and a lower one may exist. Moves between sites and conformers are taken to be faster than the step. One calculator jumped between all these structures, which is the likely cause of any warning on its trajectory's energy.", "known_errors": ["Against 15 barriers of small molecules on Ru, Rh, Ir and NiAl, derived from measurements (three are those of functionals that match molecular beams, one of them RPBE), the mean absolute error was 0.41 eV (46% of the mean size) in rev-vdW-DF2, 0.50 (55%) in r²SCAN+rVV10, 0.35 (39%) in optB88-vdW and 0.16 (18%) in RPBE. On average rev-vdW-DF2 put the 7 from the gas 0.56 eV (77%) too low, the 5 splittings on the surface 0.29 eV (31%) too low and the 3 recombinations 0.28 eV (22%) too high. In rev-vdW-DF2, 29 differences between them of over 0.2 eV (0.87 on average) were 58% off, and 86% had the right sign. So rev-vdW-DF2 missed our pass mark (0.2 eV and 25%, with differences under 50% off and 85% right in sign). RPBE met it. Trends between faces are barely tested. No measured case had a halogen, a precursor or a large ligand, or was on Mo or a silicide.", "A random 162 steps were searched again on PET-MAD alone, about three times as hard and from another seed. In rev-vdW-DF2 its top was over 0.1 eV lower (about 14% of a typical barrier) in 24, and that much higher in 11. Only 10 of the lower ones were converged saddles that lead to the products, and those were at most 0.5 eV lower.", "As a test of the program alone, VASP made r²SCAN+rVV10 single points on the same structures for 1099 steps of smaller fragments without spin. Its barriers differed from our DFT code's by a mean 0.004 eV (0.6% of their mean size), and by at most 0.03."], "outcome": "The top is a saddle that was converged on DFT's forces, with a negative curvature along its mode. DFT relaxations from its two sides gave the structures before and after it. Those could stop at 0.05 eV/Å, so either may be a shelf and no true minimum.", "top_above_the_reactants_eV": {"rev-vdW-DF2": 0.73, "r²SCAN+rVV10": 0.75, "optB88-vdW": 0.75, "RPBE": 0.7, "range": "0.05 eV, 7% of their mean size (0.02 eV without RPBE)"}, "reaction_energy_eV": {"rev-vdW-DF2": 0.34, "r²SCAN+rVV10": 0.32, "optB88-vdW": 0.36, "RPBE": 0.29, "range": "0.07 eV, 21% of their mean size (0.04 eV without RPBE)", "signs": "agree"}, "rates": {"about": "By transition-state theory, at kT/h over the highest in free energy of the top and the two sides, with no tunnelling, diffusion or count of equivalent paths. Where two fragments meet, a constant is per site, and is to be multiplied by both coverages. The adsorbate's atoms vibrate harmonically on a rigid slab, with imaginary modes and those under 50 cm⁻¹ raised to that, which understates the entropy of what is loosely bound.", "°C": [200, 300, 400], "forward": {"rev-vdW-DF2_zero_point_change_to_the_top_eV": -0.04, "rev-vdW-DF2_prefactor_over_the_top_at_300_°C_per_s": "4.3e+12", "log10_rate_constant_per_s": {"rev-vdW-DF2": [5.2, 6.5, 7.5], "r²SCAN+rVV10": [5.0, 6.3, 7.3], "optB88-vdW": [5.0, 6.4, 7.4], "RPBE": [5.5, 6.8, 7.7], "range": [0.5, 0.5, 0.4], "range_without_RPBE": [0.2, 0.2, 0.2]}}, "backward": {"rev-vdW-DF2_zero_point_change_to_the_top_eV": 0.0, "rev-vdW-DF2_prefactor_over_the_top_at_300_°C_per_s": "3.1e+12", "log10_rate_constant_per_s": {"rev-vdW-DF2": [8.4, 9.1, 9.7], "r²SCAN+rVV10": [7.9, 8.7, 9.3], "optB88-vdW": [8.4, 9.1, 9.6], "RPBE": [8.1, 8.9, 9.4], "range": [0.5, 0.4, 0.4], "range_without_RPBE": [0.5, 0.4, 0.4]}}}, "in_rev-vdW-DF2": {"apart": {"SiHOC(CH3)(CHC(CH3)(O))*": "C to 1 Rh (×2); O to 2 Rh; C to 2 Rh; Si to 4 Rh", "acac*": "C to 1 Rh (×3); O to 2 Rh; O to 1 Rh", "SiH*": "Si to 3 Rh"}, "along_the_path": {"before": {"eV_against_the_top_on_the_structures_mesh": -0.02, "parting_O14–Si15_Å": 1.92, "bonded": "C to 1 Rh (×3); O to 1 Rh (×2); Si to 3 Rh"}, "top": {"eV_against_the_top_on_the_structures_mesh": 0.0, "parting_O14–Si15_Å": 2.2, "bonded": "C to 1 Rh (×3); O to 1 Rh (×2); Si to 3 Rh"}, "after": {"eV_against_the_top_on_the_structures_mesh": -0.18, "parting_O14–Si15_Å": 3.23, "bonded": "C to 1 Rh (×3); O to 2 Rh (×2); Si to 3 Rh"}}, "at_the_top": {"bonds_to_the_slab_Å": {"C5–Rh(s)": [2.22], "O6–Rh(s)": [2.04], "C7–Rh(s)": [2.16], "C9–Rh(s)": [2.23], "O14–Rh(s)": [2.15], "Si15–Rh(s)": [2.29, 2.33, 2.37]}, "own_bonds_Å": {"C1–C5": 1.52, "C5–O6": 1.34, "C5–C7": 1.48, "C7–C9": 1.45, "C9–C10": 1.51, "C9–O14": 1.36, "O14–Si15": 2.2, "Si15–H16": 1.5}, "bader_charge_e": 0.17, "bader_charges_e": {"C1": 0.02, "C5": 0.56, "O6": -0.97, "C7": -0.09, "C9": 0.54, "C10": 0.02, "O14": -1.08, "Si15": 1.61}, "work_function_eV": {"clean": 5.43, "with_it": 4.56}, "d_band_centre_of_the_bonded_atoms_when_clean_eV": -1.77, "largest_move_of_a_slab_atom_Å": 0.18, "wavenumbers_cm-1": "44 108 119 151 163 173 191 220 229 246 274 279 301 351 372 417 436 443 509 565 601 669 796 839 876 937 974 987 988 1090 1148 1221 1239 1337 1345 1378 1397 1409 1414 1417 2103 2870 2908 2936 2984 3019 3024 3030", "structure_Å": "C1 0.00 0.00 3.08; H2 -0.99 0.40 2.81; H3 -0.05 -1.10 3.10; H4 0.25 0.37 4.09; C5 1.06 0.49 2.11; O6 1.03 1.82 1.89; C7 2.37 -0.18 2.17; H8 2.31 -1.19 2.60; C9 3.72 0.37 2.22; C10 4.78 -0.43 2.94; H11 4.57 -1.51 2.92; H12 5.77 -0.27 2.49; H13 4.82 -0.09 3.99; O14 3.98 1.69 2.13; Si15 5.83 2.81 1.74; H16 5.96 2.95 3.23; Rh(s) 0.45 -0.26 0.12; Rh(s) 1.72 2.14 0.01; Rh(s) 3.17 -0.31 0.17; Rh(s) 4.37 2.04 0.05; Rh(s) 5.80 4.45 0.10; Rh(s) 7.21 2.02 0.09"}}, "doubts": ["Some of these results are doubtful; see the notes after them."], "notes_on_the_results": {"doubts": ["On a rigid slab the saddle has no imaginary mode, so its lowest one is left out of the rates."]}, "run_times": ["a search for a fragment's poses with the learned potential PET-MAD (80 atoms): 376 s on 16 vCPUs (AMD EPYC).", "a search for a step's saddles with the learned potential PET-MAD (80 atoms): 1,206 s on 16 vCPUs (AMD EPYC).", "rev-vdW-DF2 search for a saddle and its ends in our DFT code, with the learned potential PET-MAD choosing the steps, 2 runs (80 atoms): 556 to 755 s each on 16 vCPUs (AMD EPYC, Intel Xeon).", "rev-vdW-DF2 relaxation of a slab in our DFT code (64 atoms): 27 s on 16 vCPUs (AMD EPYC).", "rev-vdW-DF2 single point on a slab in our DFT code, with a search for lower electronic states, 3 runs (64 to 80 atoms): 18 to 329 s each on 16 vCPUs (AMD EPYC).", "r²SCAN+rVV10 single point on a slab in our DFT code, with a search for lower electronic states, 2 runs (64 to 80 atoms): 101 to 137 s each on 16 vCPUs (AMD EPYC).", "optB88-vdW single point on a slab in our DFT code, with a search for lower electronic states, 2 runs (64 to 80 atoms): 40 to 75 s each on 16 vCPUs (AMD EPYC).", "RPBE single point on a slab in our DFT code, with a search for lower electronic states, 2 runs (64 to 80 atoms): 29 to 36 s each on 16 vCPUs (AMD EPYC).", "searches for saddles and their ends with a learned potential, and not DFT (80 atoms): 24 s on one shared H100.", "rev-vdW-DF2 force constants of an adsorbate by finite differences in our DFT code, 3 runs (80 atoms): 371 to 509 s each on 16 vCPUs (AMD EPYC)."]}